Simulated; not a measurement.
{"material": "amorphous Ga₀.₈Mg₀.₂O₁.₄ on Si", "family": "amorphous insulators on silicon, germanium and other cubic channels", "design": {"channel": "Si", "host": "Ga", "guest": "Mg", "share": 0.2, "nitrogen": 0}, "what": "band alignment of amorphous Ga₀.₈Mg₀.₂O₁.₄ and Si(001), as the mean of 10 stacks", "method": "A stack is periodic, with two abrupt interfaces on Si(001), and has no native oxide, interlayer, hydrogen or fixed charge. The insulator has just enough extra anions to take the electrons of the faces' cut bonds. The insulator was melted and quenched between the faces by the learned potential PET-MAD, with every mass set to 25 u, under restraints that keep the channel whole, its back bonds free of anions, the anions apart and the film unpolarised. Then r²SCAN relaxed it for up to about eight steps at one k-point, with the channel's inner planes held, and lined up the two sides by the potentials at their atoms. The insulator's edges are medians over 6 cells of the glass alone, which PET-MAD quenched and r²SCAN relaxed. They are from PBE0 with 1/ε∞ of exact exchange, in one snapshot of PET-MAD's zero-point and 300 K vibrations. The channel's edges are HSE06's at r²SCAN's lattice, with the valence edge raised as spin–orbit coupling raises r²SCAN's. The code is our DFT code, but for the channel's lattice and spin–orbit shift and the glass's ε∞, which are VASP's. The optical permittivity is from r²SCAN in VASP.", "check_against_measurements": {"summary": "This method failed its check, against internal photoemission from one group on 12 channels and photoemission from seven groups on silicon. Between channels, a change in the insulator's conduction edge over the channel's valence edge was 0.68 eV off (root mean square), where 0.5 was allowed and predicting no change gives 0.70. A change of insulator was 0.69 eV off for electrons, against 0.64, and 0.87 for holes, against 0.92. Without silica, both were about twice as far off as predicting no change. Against internal photoemission, the conduction edges of insulators other than silica lay 0.5 eV too low on silicon, on average, and 0.5 eV too high on germanium. Barriers for holes were 0.7 eV too high on average, and Al₂O₃'s and HfO₂'s on silicon 0.9 to 2.3 eV too high. Nine of the alloy channels weren't compared, SiGe among them. The channel's gap, which the barrier for electrons subtracts, is unchecked, as are the density, the permittivity and the bonds.", "properties": {}}, "caveats": ["The potential feels no long-range field, and it sets where the ions near the interface end up, and so the interface's dipole. Melting eight pairs again in r²SCAN moved their mean barriers by up to 0.7 eV, and the standard errors leave that out.", "A stack has a gap if r²SCAN gives it over 0.3 eV at its one k-point. The others are averaged in, and the mean is unsound if they are the majority.", "By our own rule, a cell is partly crystallised if its cations' strongest Bragg peak is over half a perfect crystal's. Glassy ones have 0.15 to 0.4 of it, and some lie between.", "The hybrid's gaps of these glasses can miss those of real films by about 2 eV either way. Silica's is 9.9 eV against a measured 8.9 (Afanas'ev and Stesmans, 2000)."], "percent_of_stacks_with_a_gap": 10.0, "channel_gap_ev": 1.117, "values": {"electron_barrier_ev": null, "hole_barrier_ev": null, "insulator_gap_ev": 4.903, "density_g_cm3": 4.73, "optical_permittivity": 3.344}, "standard_errors_of_sampling": {"electron_barrier_ev": 0.07, "hole_barrier_ev": 0.086, "insulator_gap_ev": 0.099, "density_g_cm3": 0.061, "optical_permittivity": 0.041}, "standard_deviation_between_stacks_ev": 0.185, "with_the_glass_edges_from": {"r2scan": {"electron_barrier_ev": null, "hole_barrier_ev": null}, "hse06": {"electron_barrier_ev": null, "hole_barrier_ev": null}, "dielectric_dependent_pbe0_at_rest": {"electron_barrier_ev": null, "hole_barrier_ev": null}}, "partly_crystallised_but_counted_with_the_rest": {"stacks": "0 of 10", "cells_of_the_glass": "0 of 6"}, "definitions": "The barrier for holes is the channel's valence edge less the insulator's, and that for electrons is the insulator's conduction edge less the channel's. By our own rule, the glass's valence edge passes over one filled level for every 20 anions, which in oxides usually puts it 0.2 to 0.7 eV under the highest, and with nitrogen can put it further. Its conduction edge passes over up to as many empty levels that are spread over fewer than ten atoms.", "notes_on_the_results": {"why_null": "Most of this design's stacks have no gap, so charge can cross their interfaces and pin the line-up. The mean barriers are left null, as are those of each stack with no gap."}, "run_times": ["r²SCAN and HSE06 on the channel's crystal in our DFT code (8 atoms): 26 s on 16 vCPUs (Intel Xeon).", "melt, quench and vibrations of the glass with PET-MAD, 6 runs (120 atoms): 1,311 to 3,586 s each on 4 vCPUs (AMD EPYC, Intel Xeon).", "r²SCAN relaxation of the glass in our DFT code, 6 runs (120 atoms): 123 to 498 s each on 16 vCPUs (AMD EPYC, Intel Xeon).", "levels of the glass in our DFT code, once with HSE06 and twice with dielectric-dependent PBE0, 6 runs (120 atoms): 364 to 600 s each on 16 vCPUs (AMD EPYC).", "melt and quench of the insulator on the channel with PET-MAD, 10 runs (236 atoms): 533 to 1,902 s each on 16 vCPUs (AMD EPYC, Intel Xeon).", "r²SCAN relaxation of the stack in our DFT code, 10 runs (236 atoms): 126 to 363 s each on 16 vCPUs (AMD EPYC, Intel Xeon)."]}